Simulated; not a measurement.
{"formula": "MnO", "space_group": "R-3m", "property": "sound speeds, the Debye temperature, and rough estimates of the thermal conductivity", "method": {"name": "Christoffel's equation for sound, starting from the crystal as relaxed in vdW-DF-cx", "program": "VASP 6.6.1", "run_in": "vdW-DF-cx", "by_quantity": ["Debye temperature, longitudinal speed of sound, transverse speed of sound: vdW-DF-cx, from the elastic constants"], "in_general": "The elastic constants, from strained cells in the ground state's own method, give the speeds and the Debye temperature. Cahill's model gives the conductivity of a glass, and Slack's formula a rough one for the crystal, with no scattering calculated and the anharmonicity guessed from Poisson's ratio. In our test on 51 measured crystals, with r²SCAN's elastic constants, Slack's was typically off by a factor of 2.6, either way. The ground state's own program gives the stresses. Our own scripts fit the elastic constants to them, and apply the published formulas."}, "values": {"longitudinal_sound_speed_of_a_polycrystal_in_km/s": 6.34, "shear_sound_speed_of_a_polycrystal_in_km/s": 3.01, "Debye_mean_of_the_sound_speeds_in_km/s": 3.36, "highest_sound_speed_in_any_direction_in_km/s": 6.81, "lowest_sound_speed_in_any_direction_in_km/s": 2.63, "acoustic_impedance_of_a_polycrystal_in_MRayl": 35.4, "Debye_temperature_from_the_elastic_constants_in_K": 457, "least_lattice_thermal_conductivity_at_300_K_by_Cahill's_model_in_W/(m_K)": 1.18, "lattice_thermal_conductivity_at_300_K_by_Slack's_formula_in_W/(m_K)": 9.9}, "structure": {"cell": {"a": 3.153, "c": 7.337}, "sites": [["Mn", "3a", 0, 0, 0], ["O", "3b", 0, 0, 0.5]], "relaxed_in": "vdW-DF-cx", "starting_structure": "a measured one from the Crystallography Open Database"}, "notes_on_the_results": {"notes": ["Sound, from the elastic constants by VASP's vdW-DF-cx: in a polycrystal 6.34 km/s lengthwise and 3.01 in shear, from a bulk modulus of 157 GPa, a shear modulus of 50.5 GPa and a density of 5.59 g/cm³. Its acoustic impedance is 35.4 MRayl.", "The three waves' speeds in km/s are 6.79, 3.34 and 2.63 along a; 5.94, 2.71 and 2.71 along c. Over all directions they range from 2.63 to 6.81.", "Debye temperature: 457 K, from a mean speed of 3.36 km/s, which is over the single crystal's directions and weights the slowest waves most.", "Cahill's model gives 1.18 W/(m K) at 300 K for the conductivity that its lattice would have as a glass, which is roughly the least that it could have.", "Slack's formula gives 9.9 W/(m K) at 300 K, for 2 atoms in the primitive cell and a Grüneisen parameter of 2.17, which is only guessed from Poisson's ratio, 0.35. No scattering of phonons was calculated."]}, "run_times": {"this_calculation": ["The learned potential PET-OMat, finite-difference Hessian to precondition DFT's relaxation, 5 runs (4 atoms): 2 s each on 4 vCPUs (AMD EPYC), summing to 10 s.", "VASP, vdW-DF-cx relaxation in a fixed cell for the elastic constants, 5 runs (4 atoms, 500 k-points, spin-polarised, 1 step): 44 s to 1.7 min each on 16 vCPUs, summing to 6.4 min.", "Together these used 1.7 vCPU-hours."]}}